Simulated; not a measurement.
{"formula": "Na3PS4", "space_group": "P-42_1c", "property": "relaxed structure and ground state", "method": {"name": "optB88-vdW", "program": "VASP 6.6.1", "in_general": "The crystal is relaxed with density functional theory in VASP, a plane-wave PAW code, using optB88-vdW, a nonlocal van der Waals functional, with spin. DFT starts from a learned potential's guess (PET-MAD or PET-OMat) where that lies near the starting structure, and from the starting structure too where the guess goes far. A few collinear magnetic orders are tried wherever a moment survives, and the relaxation keeps the starting symmetry unless such an order lowers it. All this is at 0 K, for perfectly ordered crystals, without zero-point energy, spin–orbit coupling or a Hubbard U. VASP gives the energies, forces and stresses, and our own optimiser moves the atoms and the cell, with the stress corrected for the finite cutoff."}, "structure": {"cell": {"a": 6.924, "c": 7.069}, "sites": [["Na", "2a", 0, 0, 0], ["Na", "4d", 0, 0.5, 0.0761], ["P", "2b", 0, 0, 0.5], ["S", "8e", 0.1543, 0.1922, 0.3319]], "relaxed_in": "optB88-vdW", "starting_structure": "a measured one from the Crystallography Open Database", "before_relaxation": {"space_group": "P-42_1c", "cell": {"a": 6.959, "c": 7.083}, "sites": [["Na", "2a", 0, 0, 0], ["Na", "4d", 0, 0.5, 0.0719], ["P", "2b", 0, 0, 0.5], ["S", "8e", 0.1545, 0.1859, 0.3339]]}}, "values": {"volume_Å3_per_atom": 21.18, "density_g_per_cm3": 2.24, "formation_energy_eV_per_atom": -0.984, "band_gap_eV": 2.12, "least_direct_gap_eV": 2.12, "magnetic_order": "none"}, "measured": ["Measured at 300 K: a = 6.959 Å and c = 7.083 Å (Nishimura et al., Journal of Materials Chemistry A, 2017; COD 7229732). The relaxed volume is 1.2% smaller. In the measured cell, the relaxed fractional coordinates put every atom within 0.05 Å of its measured place."], "notes_on_the_results": {"notes": ["Relaxed Na₃PS₄: space group P-42_1c, 16 atoms in the primitive cell, 21.18 Å³ per atom, 2.24 g/cm³", "Neighbours: Na1 has 8 S (4 at 2.90 and 4 at 3.42 Å) [NaS₈ triangular dodecahedron]. Na2 has 6 S (2 at 2.81, 2 at 2.94 and 2 at 2.99 Å). P has 4 S at 2.08 Å. S has 1 P at 2.08 Å and 5 Na (4 at 2.81 to 2.99 and 1 at 3.42 Å). The shortest Na–Na distance is 3.50 Å and Na–P 3.50 Å.", "Formation energy: −0.984 eV per atom, from bcc Na (space group Im-3m), black P (space group Cmce; measured enthalpies usually start from red P or else from white P, which lies higher) and orthorhombic S₈ (space group Fddd).", "Magnetism: no moments survive from a start with parallel spins.", "Band gap (optB88-vdW): 2.12 eV, direct, at Γ."]}, "run_times": {"this_calculation": ["VASP, optB88-vdW single point, 2 runs (16 atoms): 33 s (3×3×3 k-mesh, spin-polarised, light settings) and 33 s (54 k-points) on 32 vCPUs.", "The learned potential PET-OMat, finite-difference Hessian to precondition DFT's relaxation (16 atoms): 10 s on 4 vCPUs (AMD EPYC).", "VASP, optB88-vdW relaxation (16 atoms, 3×3×3 k-mesh, 4 steps): 2.6 min on 32 vCPUs (AMD EPYC).", "VASP, optB88-vdW single point with band energies (16 atoms, 36 k-points, bands at 45 k-points): 60 s on 32 vCPUs (AMD EPYC).", "Together these used 2.5 vCPU-hours."]}}